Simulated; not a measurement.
{"property": "how strain changes a point defect's energies", "host": "bcc W", "formula": "W", "defect": "Ga on a site of W", "symbol": "Ga_W", "method": "Plane-wave PAW DFT, in a supercell of 128 sites with 6×6×6 k-points, Methfessel–Paxton smearing of 0.2 eV and the defect's own symmetry, at 0 K and without vibrations, dispersion or spin–orbit coupling. It started on that site and was rattled and relaxed, and no other site was searched. PBEsol relaxed the atoms to 0.005 eV/Å without strain, and to 0.01 at each strain of the series. r²SCAN and RPBE each moved the atoms again, without strain. Each method has its own lattice and elastic constants, and its cutoff's middle is 390 eV in PBEsol, 450 eV in r²SCAN and 390 eV in RPBE. Each relaxed cell was searched for lower electronic states of that symmetry. A strained one starts from the unstrained structure and magnetic order, so another form may come lower under strain. Dipoles come from the stress less the perfect supercell's, averaged over the defect's own symmetry.", "known_error": "On about 4×4×4 k-points the main method (PBEsol, or RPBE in Fe, Co and Ni) missed 63 measured volumes of solutes and vacancies in elemental metals by just over 25% of their mean size on average, with every clear sign right, which narrowly fails a mark that was set beforehand. It was worst in iron and for both vacancies that were checked, whose contractions came out about twice the measured ones. No compound was checked. The series' departures from straight lines depend on the k-mesh, and are unsure.", "definitions": "Strain and stress are positive in tension. The conventional cell's a lies along x and its b in the plane of x and y, and tensors are listed as xx, yy, zz, yz, xz and xy. The elastic dipole is minus the formation energy's slope in the strain, with the atoms' chemical potentials fixed. The relaxation volume is that energy's slope in the pressure, where 1 Å³ is 6.24 meV/GPa. It's the crystal's change of volume at a fixed number of sites. An atom's listed neighbours are only its nearest, and may leave out bonds that are over about a tenth longer. Under biaxial strain the crystal is a film on the named plane with a free face, and under uniaxial stress a bar along the named direction with free sides, both by linear elasticity.", "notes": [], "host_crystal": {"space_group": "Im-3m", "a_b_c_Å": {"PBEsol": [3.154, 3.154, 3.154], "r²SCAN": [3.169, 3.169, 3.169], "RPBE": [3.197, 3.197, 3.197]}, "volume_per_atom_Å3": {"PBEsol": 15.69, "r²SCAN": 15.91, "RPBE": 16.34}, "bulk_modulus_GPa": {"PBEsol": 322, "r²SCAN": 319, "RPBE": 293}, "elastic_constants_in_PBEsol_GPa": {"C11": 549, "C12": 209, "C44": 149}}, "structure_in_PBEsol": {"point_group_within_0.04_Å": "m-3m", "in_words": "One Ga has 8 W at 2.76 Å, and lies on a site of W, which in the perfect crystal has 8 neighbours at a mean 2.73 Å.", "nearest_atoms_Å": ["Ga 0.00 0.00 0.00", "W 1.59 1.59 -1.59", "W -1.59 -1.59 1.59", "W -1.59 -1.59 -1.59", "W -1.59 1.59 -1.59", "W 1.59 1.59 1.59", "W 1.59 -1.59 -1.59", "W 1.59 -1.59 1.59", "W -1.59 1.59 1.59"]}, "Bader_charges_and_volumes_in_PBEsol": "Ga +0.01 e and 13.0 Å³", "elastic_dipole_eV": {"PBEsol": [-2.6, -2.6, -2.6, 0.0, 0.0, 0.0], "r²SCAN": [-2.5, -2.5, -2.5, 0.0, 0.0, 0.0], "RPBE": [-1.7, -1.7, -1.7, 0.0, 0.0, 0.0]}, "relaxation_volume_Å3": {"PBEsol": -1.3, "r²SCAN": -1.2, "RPBE": -0.9}, "slopes_of_the_formation_energy": {"meV_per_%_of_biaxial_strain": {"(1 1 0)": {"PBEsol": 30, "r²SCAN": 30, "RPBE": 20}}, "meV_per_%_of_strain_under_uniaxial_stress": {"[1 0 0]": {"PBEsol": 12, "r²SCAN": 12, "RPBE": 8}}}, "agreement_of_the_methods": "Each of the defect's volumes and slopes has 3 methods. Of the 3 that aren't close to zero, they agree on every sign, and their range is a median 32% of the largest size.", "series_in_PBEsol": {"hydrostatic_pressure": {"volume_change_%": [-1.5, 0.0, 1.5], "pressure_GPa": [5.0, 0.0, -4.67], "defect": {"change_in_formation_energy_meV": [-43, 0, 34], "mean_distance_from_Ga_to_its_8_nearest_W_Å": [2.741, 2.757, 2.773]}}, "biaxial_strain_on_(1 1 0)": {"strain_%": [-2.0, -1.0, 0.0, 1.0, 2.0], "stress_GPa": [-12.59, -5.97, 0.0, 5.35, 10.14], "volume_change_per_unit_strain": 1.17, "defect": {"change_in_formation_energy_meV": [-98, -41, 0, 20, 23], "mean_distance_from_Ga_to_its_8_nearest_W_Å": [2.732, 2.745, 2.757, 2.77, 2.782]}}, "uniaxial_stress_along_[1 0 0]": {"strain_%": [-1.0, 0.0, 1.0], "stress_GPa": [-4.45, 0.0, 4.21], "volume_change_per_unit_strain": 0.45, "defect": {"change_in_formation_energy_meV": [-21, 0, 3], "mean_distance_from_Ga_to_its_8_nearest_W_Å": [2.752, 2.757, 2.762]}}}, "run_times": ["PBEsol relaxation, in the DFT code (128 atoms): 118 s on 32 vCPUs (AMD EPYC 9755).", "PBEsol relaxation and search for lower states of the perfect supercell, in the DFT code (128 atoms): 66 s on 32 vCPUs (AMD EPYC).", "PBEsol relaxation and search for lower states, in the DFT code (128 atoms): 310 s on 32 vCPUs (Intel Xeon).", "PBEsol relaxations and searches for lower states under strain of the perfect supercell, in the DFT code, 3 runs (128 atoms): 230 to 774 s each on 32 vCPUs (AMD EPYC).", "PBEsol relaxations and searches for lower states under strain, in the DFT code, 3 runs (128 atoms): 725 to 3,165 s each on 32 vCPUs (AMD EPYC, Intel Xeon).", "r²SCAN relaxation and search for lower states of the perfect supercell, in the DFT code (128 atoms): 96 s on 32 vCPUs (AMD EPYC).", "r²SCAN relaxation and search for lower states, in the DFT code (128 atoms): 1,232 s on 32 vCPUs (Intel Xeon).", "RPBE relaxation and search for lower states of the perfect supercell, in the DFT code (128 atoms): 68 s on 32 vCPUs (AMD EPYC).", "RPBE relaxation and search for lower states, in the DFT code (128 atoms): 283 s on 32 vCPUs (Intel Xeon)."]}